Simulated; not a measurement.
{"formula": "PbTiO3", "space_group": "R-3", "property": "relaxed structure and formation energy", "method": {"name": "r²SCAN", "program": "dft", "known_error": "On layered and molecular crystals in our tests, it missed measured formation enthalpies by 0.09 eV per atom on average, and without dispersion forces made volumes 4% too large. Its competing phases and elements may have used any of our builds. Put on one zero, their energies agreed within 0.13 meV per atom in nine of ten, but about one magnetic run in fifty ended in another state."}, "notes": ["The values with spin–orbit coupling rest on a further run, with no atom moved. All the others leave it out. In our tests on four compounds of Pb, formation energies lay 0.12 eV per atom below measured enthalpies on average without the coupling, and 0.03 below with it.", "The hull is built from a list of measured and predicted phases of these elements, in the same method. Most of those were relaxed by a learned potential and then loosely by DFT, which in a few left the potential's cell as it was.", "In our tests the cohesive energies of 22 transition metals missed by 0.4 eV per atom on average, and a compound carries its elements' errors in proportion.", "Without spin–orbit coupling, which lowers free atoms of Tl, Pb, Bi and Po, the cohesive energy is too high.", "The formation energy is relative to fcc Pb, ω-Ti (lower in r²SCAN than its usual form) and O₂ molecules.", "The gap in r²SCAN is typically 20 to 30% too narrow, by our tests."], "caution": "Some of these results are doubtful; see the notes after them.", "structure": {"cell": {"a": 5.164, "c": 21.246}, "sites": [["Pb", "6c", 0, 0, 0.1052], ["Ti", "6c", 0, 0, 0.3327], ["O", "18f", 0, 0.3693, 0.9495]], "relaxed_in": "r²SCAN", "before_relaxation": {"source": "a calculated one from the Open Quantum Materials Database", "space_group": "R-3", "cell": {"a": 5.359, "c": 16.622}, "sites": [["Pb", "6c", 0, 0, 0.1289], ["Ti", "6c", 0, 0, 0.3429], ["O", "18f", 0.0057, 0.4004, 0.9328]]}}, "values": {"formation_energy_eV_per_atom": -2.524, "energy_above_hull_meV_per_atom": 20, "cohesive_energy_eV_per_atom": 5.73, "band_gap_eV": 2.47, "gap_is_direct": false, "least_direct_gap_eV": 2.94, "density_g_per_cm3": 6.15, "volume_Å3_per_atom": 16.36, "magnetic_order": "none", "formation_energy_with_spin_orbit_eV_per_atom": -2.473, "band_gap_with_spin_orbit_eV": 2.38, "least_direct_gap_with_spin_orbit_eV": 2.7, "dimensions_of_bonding": 2, "is_polar": false, "nearest_neighbours_Å": {"Ti–O": 1.95, "Pb–O": 2.23}, "neighbours": {"Pb": "3 O at 2.23 Å [PbO₃ trigonal pyramid]", "Ti": "6 O (3 at 1.95 and 3 at 1.96 Å) [TiO₆ octahedron, angles 81 to 94°]", "O": "2 Ti at 1.95 and 1.96 Å (99° apart) and 1 Pb at 2.23 Å"}, "shortest_distances_of_other_pairs_Å": {"Ti–Ti": 2.98, "Pb–Ti": 3.72, "Pb–Pb": 3.96}, "lowest_mixture_of_other_formulas": [{"formula": "PbTi3O7", "space_group": "P2_1/m", "share_of_atoms": 0.733, "formation_energy_eV_per_atom": -2.979, "structure_is_from": "the Materials Project"}, {"formula": "PbO", "space_group": "P4/nmm", "share_of_atoms": 0.267, "formation_energy_eV_per_atom": -1.248, "structure_is_from": "the Materials Project"}], "energy_above_that_mixture_meV_per_atom": -7}, "measured": ["Measured on PbTiO3 (P4mm): density 7.9 g/cm³ (single crystal).", "Measured on PbTiO3 (distorted CaTiO3 type, P4mm): formation enthalpy -286.5 kcal/mol (298 K).", "Measured on TiPbO3 (P4mm): formation enthalpy -1191 kJ/mol (single crystal, 298 K, Knudsen effusion mass spectrometry with DSC heat capacities).", "Measured on PbTiO3 (distorted CaTiO3 type, P4mm): formation enthalpy -286.5 kcal/mol, or -2.485 eV/atom (298 K).", "Measured on TiPbO3 (P4mm): volume 12.62 Å³/atom (298 K, diffraction).", "Measured on TiPbO3 (P4mm): volume 12.67 Å³/atom (158 K, diffraction).", "Measured on TiPbO3 (P4mm): volume 12.66 Å³/atom (90 K, diffraction)."], "notes_on_the_results": {"notes": ["DFT reaches this structure both by itself and after a learned potential has taken the relaxation's first steps. No distortion of lower symmetry was looked for, except any that an order of spins or orbitals brings, so the crystal may be unstable against one.", "The crystal's relaxation moved far from the starting structure.", "Through its 3 O, Pb shares corners with 6 Ti. Through its 6 O, Ti shares edges with 3 Ti, and corners with 6 Pb.", "The strongest bonds, judged by their lengths, form layers, and the shortest contact between those is Pb–Pb at 3.96 Å.", "The crystal lies 20 meV per atom above another structure of this formula, a measured one (COD 2107521) in space group P4mm. That structure has a formation energy of −2.544 eV per atom and 13.2 Å³ per atom, and is listed with 5 atoms in its primitive cell. On its own mesh of k-points, that structure's gap is 2.3 eV in r²SCAN.", "No moments survive from a start with parallel spins.", "The band gap is indirect, from Γ to a point near k = (0.12, 0.42, 0). The least direct gap lies at Γ. Here k is in the reciprocal axes of the conventional cell."]}, "run_times": {"relaxation_and_ground_state": ["The learned potential PET-MAD, first guess at the structure, which DFT may not use (10 atoms): 16 s on 4 vCPUs (AMD EPYC).", "r²SCAN single point, 3 runs (10 atoms): from 6 s (49 k-points) to 9 s (81 k-points, spin-polarised) on 4 vCPUs (AMD EPYC), summing to 23 s.", "r²SCAN relaxation, 3 runs (10 atoms): from 8 s (49 k-points, 3 steps) to 16 s (50 k-points, 11 steps) on 4 vCPUs (AMD EPYC), summing to 38 s.", "r²SCAN relaxation (10 atoms, 245 k-points, 2 steps): 7 s on 16 vCPUs (AMD EPYC).", "r²SCAN single point with band energies, 3 runs (10 atoms, 81 k-points): from 7 s (bands at 32 k-points) to 12 s (bands at 69 k-points) on 4 vCPUs (AMD EPYC), summing to 27 s.", "r²SCAN+SOC single point with band energies (10 atoms, 49 k-points, bands at 11 k-points): 7 s on 16 vCPUs (AMD EPYC).", "Together these used 11 vCPU-minutes."]}}